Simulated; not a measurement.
{"subject": "a clean grain boundary", "material": "MgO (rock salt)", "boundary": "Σ5 (210)[001] symmetric tilt boundary", "method": "Plane-wave PAW DFT in our DFT code, at 0 K, without vibrations or spin–orbit coupling. The cell is a periodic bicrystal of 66 atoms, with two equivalent boundaries about 17 Å apart. r²SCAN relaxed its atoms (to 0.01 eV/Å, from a shaken start in place of the program's test for saddles) and its third vector, with the other two held at r²SCAN's bulk lattice. The boundary's energy is the bicrystal's excess over the perfect crystal, on the same k-points in the plane. The work of separation is the energy to part one boundary into two faces in the same repeat, so it has no plastic work and no larger reconstruction. The faces are as the cut leaves them, and may keep part of the boundary. r²SCAN relaxed the faces on a coarser mesh, and their energy is on the bicrystal's. The values in HSE06 and PBEsol are single points on r²SCAN's structures, scaled evenly to each method's own bulk volume. The bicrystal's mesh has 21 k-points (15 in HSE06), a Gaussian smearing of 0.01 eV is extrapolated to none, and the smooth cutoff's middle is 540 eV in r²SCAN, 510 eV in HSE06 and 510 eV in PBEsol. The search for lower electronic states was on for these energies.", "search": "Potentials only proposed the structures. 384 trials, many with annealing, varied the grains' slide and the boundary's number of atoms, in repeats of up to 6 coincidence cells, at the crystal's own composition. Most ran on the learned potential NEP89, and the learned potential PET-MAD ranked the best. The first two searches, which were independent, ended on the same energy. r²SCAN relaxed 2 candidates, and this is the lowest that ended soundly, or the simplest within 0.003 J/m² plus 0.7% of it. The cut is the weakest that the potential found among 16 flat and wavy ones.", "lab_check": "Too few measurements could be compared to pass or fail our energies of oxides' boundaries. The mean error of r²SCAN was 0.83 J/m² for 2 loosely measured polycrystals, MgO and Al₂O₃ (45% of their size). Two or three ordered boundaries stood for each.", "our_tests": "These are of samples from all our crystals. Of 62 boundaries searched again, about three times as long and from other seeds, 4 fell by 3 to 5% in energy and no other by over 1%. In 30, grains 1.7 times as thick changed the energy by 1.3% on average (at most 6.5%), and the excess volume by 0.03 Å (10% of its mean). Relaxing 13 again, with no symmetry and the program's own tolerances and test for saddles, left 12 within 0.5%, while one grain of the other transformed. On six, VASP's r²SCAN was within 3% of our DFT code's in the work of separation, and in the energy within 4%, or 0.003 J/m² for a twin of 0.02.", "doubts": ["Its work of separation is an upper bound, as a larger repeat or a further search may find a weaker cut."], "geometry": {"relation": "The upper grain is the lower one turned by 180° about the boundary's normal.", "disorientation_deg": 36.9, "lower_grain's_directions": {"x": "[001]", "y": "[1-20]"}, "r²SCAN_lattice_constants_A": [4.204, 4.204, 4.204], "in_series": ["symmetric tilt about [001], at 53.1° (the tilt angle, which is 0° on (100))", "symmetric tilt about [11-2], at 101.5° (the tilt angle, which is 0° on (1-10))", "the misorientation of the (310) twin, on other planes through [001], at 45.0° (the plane's inclination to (310))"]}, "boundary_energy_J_m2": {"r²SCAN": 1.555, "HSE06": 1.451, "PBEsol": 1.482}, "work_of_separation_J_m2": {"r²SCAN": 2.12, "HSE06": 1.98, "PBEsol": 1.96}, "agreement": "The methods agree on the sign of the boundary's energy, and span 7% of r²SCAN's value. The methods agree on the sign of the work of separation, and span 8% of r²SCAN's value.", "in_the_RPA": {"method": "The RPA on r²SCAN's orbitals, structure and lattice, with a screening cutoff of 400 eV, beside r²SCAN on the same coarse mesh. Its convergence wasn't tested.", "mesh": [3, 3, 1], "boundary_energy_J_m2": {"RPA": 1.612, "r²SCAN": 1.555}}, "r²SCAN_form": {"about": "A bond joins unlike atoms within 2.63 Å, so any between like atoms go uncounted. An atom is disturbed if its nearest shells, of twelve or more atoms, lie, as a root mean square, over a tenth of the shortest bond from their places in either grain. A hole's radius is the distance from its middle to the nearest nucleus. Counts are for one boundary.", "excess_volume_A3_per_A2": 1.0, "repeat_in_coincidence_cells": 1, "repeat's_area_A2": 19.8, "the_boundary's_plane_is": "a glide plane", "disturbed_atoms_per_nm2": 60.7, "net_bonds_missing_per_nm2": 20.2, "bonds_cut_in_separation_per_nm2": 10.1, "shortest_distances_A": {"bicrystal": {"Mg–Mg": 2.88, "Mg–O": 1.97, "O–O": 2.89}, "bulk": {"Mg–Mg": 2.97, "Mg–O": 2.1, "O–O": 2.97}}, "roomiest_hole's_radius_A": {"bicrystal": 2.44, "bulk": 1.82}}, "r²SCAN_sites": {"about": "The 6 most disturbed of the boundary's unlike sites, and then the bulk's.", "columns": ["element", "height_over_the_boundary_A", "in_each_repeat", "bonds", "shortest_bond_A", "mean_bond_A", "voronoi_volume_A3", "bader_charge_e"], "rows": [["Mg", 0.99, 2, 5, 1.97, 2.05, 11.4, 1.74], ["O", 0.99, 2, 5, 1.97, 2.05, 11.4, -1.74], ["Mg", 2.01, 2, 5, 1.99, 2.05, 11.9, 1.73], ["O", 1.97, 2, 5, 1.97, 2.05, 12.0, -1.73], ["Mg", 2.75, 2, 6, 2.01, 2.11, 9.4, 1.75], ["O", 2.76, 2, 6, 2.04, 2.11, 9.5, -1.75], ["Mg", "bulk", null, 6, 2.1, 2.1, 9.3, 1.74], ["O", "bulk", null, 6, 2.1, 2.1, 9.3, -1.74]]}, "band_edges_eV": {"about": "The bicrystal's levels are of its sampled k-points alone, which can miss their extremes by tenths of an eV, and a level within about 0.05 eV of an edge can't be told from it. The grains' edges are the perfect crystal's, aligned by the potentials at the atoms in their middles, and where the grains differ, the edge nearer to midgap is taken, and their offset alone narrows the cell's gap. A level beyond its edge, or a gap wider than the crystal's, comes from that sampling or the thin grains, and means only that no level was found in the gap there.", "r²SCAN": {"gap": 4.25, "the_perfect_crystal's_gap": 5.69, "highest_filled_level_over_the_valence_edge": 0.03, "lowest_empty_level_over_the_conduction_edge": -1.4}, "HSE06": {"gap": 5.22, "the_perfect_crystal's_gap": 6.55, "highest_filled_level_over_the_valence_edge": 0.02, "lowest_empty_level_over_the_conduction_edge": -1.29}, "PBEsol": {"gap": 3.56, "the_perfect_crystal's_gap": 4.62, "highest_filled_level_over_the_valence_edge": 0.03, "lowest_empty_level_over_the_conduction_edge": -1.02}}, "r²SCAN_structure": {"about": "The relaxed bicrystal, in Cartesian Å. One boundary lies at z = 16.45, and the other at about 0.", "cell": [[4.204, 0.0, 0.0], [-2.102, 4.7, 0.0], [-2.102, 1.87, 33.01]], "atoms": ["Mg 2.10 2.16 1.40", "O 0.00 2.19 1.41", "O 2.10 0.45 2.39", "Mg 0.00 0.48 2.43", "Mg 0.00 3.29 3.17", "O 2.10 3.29 3.18", "Mg 2.10 1.40 4.22", "O 0.00 1.41 4.23", "O 0.00 4.22 5.14", "Mg 2.10 4.22 5.15", "O 2.10 2.35 6.08", "Mg 0.00 2.36 6.08", "Mg 2.10 0.47 7.02", "O 0.00 0.47 7.03", "O 0.00 3.29 7.97", "Mg 2.10 3.29 7.97", "O 2.10 1.41 8.90", "Mg 0.00 1.41 8.90", "O -2.10 4.23 9.84", "Mg 0.00 4.23 9.84", "Mg 2.10 2.34 10.79", "O 0.00 2.35 10.79", "Mg -2.10 5.18 11.72", "O 0.00 5.18 11.72", "O 2.10 3.29 12.64", "Mg 0.00 3.30 12.65", "O 0.00 1.41 13.69", "Mg 2.10 1.41 13.70", "Mg -2.10 4.22 14.44", "O 0.00 4.25 14.48", "O 2.10 2.51 15.46", "Mg 0.00 2.54 15.47", "Mg 2.10 2.54 17.44", "O 0.00 2.50 17.44", "O -2.10 4.25 18.43", "Mg 0.00 4.21 18.46", "Mg 0.00 1.40 19.20", "O 2.10 1.41 19.21", "Mg -2.10 3.29 20.26", "O 0.00 3.28 20.27", "O -2.10 5.17 21.18", "Mg 0.00 5.17 21.19", "O 2.10 2.34 22.11", "Mg 0.00 2.34 22.11", "Mg -2.10 4.23 23.06", "O 0.00 4.23 23.06", "O 0.00 1.41 24.00", "Mg 2.10 1.40 24.00", "O -2.10 3.29 24.94", "Mg 0.00 3.29 24.94", "Mg -2.10 5.17 25.88", "O 0.00 5.16 25.88", "O 0.00 2.34 26.82", "Mg 2.10 2.34 26.82", "Mg 0.00 4.23 27.76", "O -2.10 4.23 27.77", "Mg -2.10 6.10 28.69", "O 0.00 6.10 28.70", "O 0.00 3.29 29.61", "Mg -2.10 3.28 29.62", "O -2.10 5.16 30.67", "Mg 0.00 5.17 30.68", "Mg 0.00 2.36 31.42", "O -2.10 2.32 31.45", "O 0.00 4.07 32.44", "Mg -2.10 4.03 32.44"]}, "run_times": ["search for the boundary's low forms, on the learned potential NEP89 (in LAMMPS) and the learned potential PET-MAD, 2 runs: 433 to 549 s each on 16 vCPUs (AMD EPYC).", "r²SCAN relaxation of the bulk, in our DFT code (2 atoms): 5 s on 16 vCPUs (AMD EPYC).", "r²SCAN relaxation of one form of the boundary, with single points of it and of the perfect crystal, in our DFT code, 2 runs (64 to 66 atoms): 35 to 36 s each on 16 vCPUs (AMD EPYC).", "choice of the supercell (330 atoms): 2 s on 16 vCPUs (AMD EPYC).", "r²SCAN relaxation of the boundary's supercell, in our DFT code, 2 runs (330 atoms): 30 to 49 s each on 16 vCPUs (AMD EPYC).", "search for the weakest cut, on the learned potential PET-MAD (66 atoms): 63 s on 16 vCPUs (AMD EPYC).", "r²SCAN relaxation and single point of the cleaved cell, in our DFT code (66 atoms): 64 s on 16 vCPUs (AMD EPYC).", "r²SCAN single points of the bicrystal and the perfect crystal, in our DFT code (66 atoms): 56 s on 16 vCPUs (AMD EPYC).", "HSE06 relaxation of the bulk, in our DFT code (2 atoms): 25 s on 16 vCPUs (AMD EPYC).", "HSE06 single points of the bicrystal and the perfect crystal, in our DFT code (66 atoms): 33 s on one H200.", "HSE06 single point of the cleaved cell, in our DFT code (66 atoms): 27 s on one H200.", "PBEsol relaxation of the bulk, in our DFT code (2 atoms): 5 s on 16 vCPUs (AMD EPYC).", "PBEsol single points of the bicrystal and the perfect crystal, in our DFT code (66 atoms): 137 s on 16 vCPUs (AMD EPYC).", "PBEsol single point of the cleaved cell, in our DFT code (66 atoms): 65 s on 16 vCPUs (Intel Xeon).", "r²SCAN and RPA single points of the bicrystal and the perfect crystal, in our DFT code (66 atoms): 61 s on one H200."]}